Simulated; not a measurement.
{"series": "On fluorinated α-Al₂O₃(0001), with 15.3 F per nm², Al(CH₃)₂L hands one L to one Al atom, and leaves with one of the surface's halogen atoms", "what_changes": "the ligand L", "about": "These values are gathered from the members' own records, and the series may have further members that aren't given here. A pair of members is compared in the methods that have both. The methods disagree on it if two put it in opposite orders, each by more than any stated margin, and it's otherwise too close to tell if one is within that margin. Signs are counted likewise. A percentage is null where the mean size is within the margin. Agreement between methods doesn't show that they're right.", "quantities": [{"quantity": "the adsorption energy, in eV", "methods_and_checks": ["A model of a step in thermal atomic layer etching. Materials and reagents are varied systematically, so this pair needn't be a known or workable etch. A star marks what is bound to the surface. Each gas is the one written molecule, though some would condense or form dimers, as those of Al and Ga do strongly. Plane-wave PAW DFT on slabs in the DFT code, with no zero-point terms. A learned potential proposed the structures, r²SCAN+rVV10 converged them, and any other method is a single point on those. This sort missed our check against the temperatures at which chlorosilanes begin to exchange Cl for F on fluoride powders, which tests only an order. Over 14 cases, the path's highest point over the free reagent in r²SCAN+rVV10 put 16 of 22 like pairs (73%) in the measured order, where the mark was 75% and chance gives 50%. No other reagent or sort of surface was tested. Si(CH₃)₄, which doesn't react, lay above SiCl₄ on 5 of the 5 fluorides that have both values, where the mark was 5 of 6. No single step's measured barrier was found. RPBE has no dispersion term, so can put a state that dispersion binds, as it does a large adsorbed molecule, far too high. The methods' agreement is therefore also counted without it. A search with twice the effort and another seed led DFT to a highest saddle or a product over 0.1 eV lower in 8 of 28 repeated cases (by up to 1.19 eV), and to another sort of outcome in 3. On bare oxides alone, it found a lower one in 4 of 7. "], "members": [{"member": "CH₃", "note": "F* + Al(CH₃)₃ → CH₃* + AlF(CH₃)₂. Its own record lists a doubt.", "r²SCAN+rVV10": -0.4, "HSE06-D3(BJ)": -0.49, "rev-vdW-DF2": -0.34, "RPBE": 0.23, "ωB97M-V": -0.43}, {"member": "Cl", "note": "F* + AlCl(CH₃)₂ → Cl* + AlF(CH₃)₂. Its own record lists a doubt.", "r²SCAN+rVV10": -0.4, "HSE06-D3(BJ)": -0.51, "rev-vdW-DF2": -0.34, "RPBE": 0.23, "ωB97M-V": -0.43}, {"member": "H", "note": "F* + AlH(CH₃)₂ → H* + AlF(CH₃)₂. Its own record lists a doubt.", "r²SCAN+rVV10": -0.39, "HSE06-D3(BJ)": -0.46, "rev-vdW-DF2": -0.32, "RPBE": 0.23, "ωB97M-V": -0.41}], "agreement": {"margin": 0.03, "all methods but RPBE": {"on_each_member's_sign": {"agree": 3, "disagree": 0}, "on_each_pair's_order": {"agree": 0, "disagree": 0, "too_close_to_tell": 3}}, "all methods": {"on_each_member's_sign": {"agree": 0, "disagree": 3}, "on_each_pair's_order": {"agree": 0, "disagree": 0, "too_close_to_tell": 3}}, "HSE06-D3(BJ) against r²SCAN+rVV10": {"on_each_member's_sign": {"agree": 3, "disagree": 0}, "on_each_pair's_order": {"agree": 0, "disagree": 0, "too_close_to_tell": 3}, "mean_difference": -0.09, "mean_absolute_difference_as_percent_of_the_mean_size": 22.7, "mean_absolute_difference_in_changes_between_members_as_percent_of_their_mean_size": null}, "rev-vdW-DF2 against r²SCAN+rVV10": {"on_each_member's_sign": {"agree": 3, "disagree": 0}, "on_each_pair's_order": {"agree": 0, "disagree": 0, "too_close_to_tell": 3}, "mean_difference": 0.0633, "mean_absolute_difference_as_percent_of_the_mean_size": 16.0, "mean_absolute_difference_in_changes_between_members_as_percent_of_their_mean_size": null}, "ωB97M-V against r²SCAN+rVV10": {"on_each_member's_sign": {"agree": 3, "disagree": 0}, "on_each_pair's_order": {"agree": 0, "disagree": 0, "too_close_to_tell": 3}, "mean_difference": -0.0267, "mean_absolute_difference_as_percent_of_the_mean_size": 6.7, "mean_absolute_difference_in_changes_between_members_as_percent_of_their_mean_size": null}, "RPBE against r²SCAN+rVV10": {"on_each_member's_sign": {"agree": 0, "disagree": 3}, "on_each_pair's_order": {"agree": 0, "disagree": 0, "too_close_to_tell": 3}, "mean_difference": 0.627, "mean_absolute_difference_as_percent_of_the_mean_size": 158.0, "mean_absolute_difference_in_changes_between_members_as_percent_of_their_mean_size": null}}}, {"quantity": "the reaction energy, in eV", "methods_and_checks": ["A model of a step in thermal atomic layer etching. Materials and reagents are varied systematically, so this pair needn't be a known or workable etch. A star marks what is bound to the surface. Each gas is the one written molecule, though some would condense or form dimers, as those of Al and Ga do strongly. Plane-wave PAW DFT on slabs in the DFT code, with no zero-point terms. A learned potential proposed the structures, r²SCAN+rVV10 converged them, and any other method is a single point on those. This sort missed our check against the temperatures at which chlorosilanes begin to exchange Cl for F on fluoride powders, which tests only an order. Over 14 cases, the path's highest point over the free reagent in r²SCAN+rVV10 put 16 of 22 like pairs (73%) in the measured order, where the mark was 75% and chance gives 50%. No other reagent or sort of surface was tested. Si(CH₃)₄, which doesn't react, lay above SiCl₄ on 5 of the 5 fluorides that have both values, where the mark was 5 of 6. No single step's measured barrier was found. RPBE has no dispersion term, so can put a state that dispersion binds, as it does a large adsorbed molecule, far too high. The methods' agreement is therefore also counted without it. A search with twice the effort and another seed led DFT to a highest saddle or a product over 0.1 eV lower in 8 of 28 repeated cases (by up to 1.19 eV), and to another sort of outcome in 3. On bare oxides alone, it found a lower one in 4 of 7. "], "members": [{"member": "CH₃", "note": "F* + Al(CH₃)₃ → CH₃* + AlF(CH₃)₂. The surface after is in the lowest form that was found with the ligand on that atom, and not the path's own. Its own record lists a doubt.", "r²SCAN+rVV10": 0.85, "rev-vdW-DF2": 0.76, "RPBE": 0.97, "HSE06-D3(BJ)": 0.75, "ωB97M-V": 0.79}, {"member": "Cl", "note": "F* + AlCl(CH₃)₂ → Cl* + AlF(CH₃)₂. The surface after is in the lowest form that was found with the ligand on that atom, and not the path's own. Its own record lists a doubt.", "r²SCAN+rVV10": 0.93, "rev-vdW-DF2": 0.86, "RPBE": 1.09, "HSE06-D3(BJ)": 0.81, "ωB97M-V": 0.85}, {"member": "H", "note": "F* + AlH(CH₃)₂ → H* + AlF(CH₃)₂. Its own record lists a doubt.", "r²SCAN+rVV10": 0.25, "HSE06-D3(BJ)": 0.14, "rev-vdW-DF2": 0.1, "RPBE": -0.09, "ωB97M-V": 0.24}], "agreement": {"margin": 0.03, "all methods but RPBE": {"on_each_member's_sign": {"agree": 3, "disagree": 0}, "on_each_pair's_order": {"agree": 3, "disagree": 0}}, "all methods": {"on_each_member's_sign": {"agree": 2, "disagree": 1}, "on_each_pair's_order": {"agree": 3, "disagree": 0}}, "rev-vdW-DF2 against r²SCAN+rVV10": {"on_each_member's_sign": {"agree": 3, "disagree": 0}, "on_each_pair's_order": {"agree": 3, "disagree": 0}, "mean_difference": -0.103, "mean_absolute_difference_as_percent_of_the_mean_size": 15.3, "mean_absolute_difference_in_changes_between_members_as_percent_of_their_mean_size": 11.8}, "HSE06-D3(BJ) against r²SCAN+rVV10": {"on_each_member's_sign": {"agree": 3, "disagree": 0}, "on_each_pair's_order": {"agree": 3, "disagree": 0}, "mean_difference": -0.11, "mean_absolute_difference_as_percent_of_the_mean_size": 16.3, "mean_absolute_difference_in_changes_between_members_as_percent_of_their_mean_size": 2.9}, "ωB97M-V against r²SCAN+rVV10": {"on_each_member's_sign": {"agree": 3, "disagree": 0}, "on_each_pair's_order": {"agree": 3, "disagree": 0}, "mean_difference": -0.05, "mean_absolute_difference_as_percent_of_the_mean_size": 7.4, "mean_absolute_difference_in_changes_between_members_as_percent_of_their_mean_size": 10.3}, "RPBE against r²SCAN+rVV10": {"on_each_member's_sign": {"agree": 2, "disagree": 1}, "on_each_pair's_order": {"agree": 3, "disagree": 0}, "mean_difference": -0.02, "mean_absolute_difference_as_percent_of_the_mean_size": 30.5, "mean_absolute_difference_in_changes_between_members_as_percent_of_their_mean_size": 73.5}}}]}